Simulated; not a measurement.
{"formula": "Pd5Pt5In2", "space_group": "C2/m", "property": "Bader charges", "method": {"name": "r²SCAN, with Bader's analysis of the density", "program": "our DFT code", "known_error": "In our tests on over 100 crystals, our DFT code's and VASP's mean charges of an element differed by 0.01 e in the median, and by about 0.3 e at most, in perchlorates, where our DFT code's match a calculation with all the electrons."}, "notes": ["Sites are numbered by element in the order of the structure's list, and are given only where an element's atoms differ by 0.05 e or more.", "A Bader charge is not an oxidation state: in a salt it's usually smaller, and in an alloy it also counts how the atoms share the space.", "Our own script averages the atoms' charges, and gives any maximum of the density on a bond between two like atoms of a non-metal or metalloid to those atoms.", "Electrons between the atoms, as in an electride, count as an atom's unless the density has a maximum there.", "The values leave out spin–orbit coupling."], "structure": {"cell": {"a": 12.012, "b": 3.968, "c": 8.904, "beta": 117.27}, "sites": [["Pd", "2a", 0, 0, 0], ["Pd", "4i", 0.0842, 0, 0.749], ["Pd", "4i", 0.1663, 0, 0.5012], ["Pt", "2d", 0, 0.5, 0.5], ["Pt", "4i", 0.2511, 0, 0.2491], ["Pt", "4i", 0.3316, 0, 0.0005], ["In", "4i", 0.4162, 0, 0.7493]], "relaxed_in": "r²SCAN", "starting_structure": "a calculated one from the Alexandria database"}, "values": {"mean_charges_e": {"Pd": -0.09, "Pt": -0.31, "In": 1.0}, "charges_of_unlike_sites_e": {"Pd1": -0.15, "Pd2": -0.02, "Pd3": -0.12, "Pt1": -0.36, "Pt2": -0.31, "Pt3": -0.29}, "mean_basin_volumes_Å3": {"Pd": 15.1, "Pt": 17.2, "In": 13.5}}, "ground_state": {"method": "r²SCAN", "program": "our DFT code", "energy_above_hull_meV_per_atom": 21, "magnetic_order": "none"}, "run_times": {"this_property": ["Our DFT code, r²SCAN single point with Bader charges (12 atoms, 525 k-points): 27 s on 16 vCPUs (AMD EPYC)."]}}